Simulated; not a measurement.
{"formula": "Pm5SmN6", "space_group": "C2/m", "property": "relaxed structure and formation energy", "method": {"name": "r²SCAN", "program": "our DFT code", "known_error": "On compounds of trivalent lanthanides with 4f in the core in our tests, it missed measured volumes by 1.5% and five formation enthalpies by 0.1 eV per atom on average. Its competing phases and elements may have used any of our builds. Put on one zero, their energies agreed within 0.13 meV per atom in nine of ten, but about one magnetic run in fifty ended in another state."}, "notes": ["A learned potential took the relaxation's first steps, and DFT finished it. No distortion of lower symmetry was looked for, except any that an order of spins or orbitals brings, so the crystal may be unstable against one.", "The hull is built from a list of measured and predicted phases of these elements, in the same method. Most of those were relaxed by a learned potential and then loosely by DFT, which in a few left the potential's cell as it was.", "The density takes Pm's mass number as 145.", "A label such as Pm1 counts that element's sites, in the structure's order.", "The formation energy is relative to double hcp Pm, rhombohedral Sm and N₂ molecules.", "Our list of phases has no other structure of this formula, so none was compared.", "Pm and Sm are calculated as trivalent, with their 4f electrons held in the core, so those moments and levels are left out. Their PAW files are pslibrary's, regenerated with an added f projector that was set by agreement with VASP.", "Holding 4f in the core leaves false steps in formation energy from one lanthanide to the next. The energy above the hull mostly cancels these steps. A frozen 4f shell overstates the lanthanides' contraction. In our r²SCAN tests against measured cells, insulators' volumes were typically 2% too large with Pr or Nd and 1 to 2% too small with Dy to Tm, against 0.5% too large with Y, La or Lu. Sm's empty 4f level may really lie below the conduction band, and narrow the gap.", "Promethium has no stable isotope, so this crystal is radioactive."], "caution": "Some of these results are doubtful; see the notes after them.", "structure": {"cell": {"a": 6.239, "b": 10.805, "c": 6.238, "beta": 109.46}, "sites": [["Pm", "2a", 0, 0, 0], ["Pm", "4g", 0, 0.3336, 0], ["Pm", "4h", 0, 0.1667, 0.5], ["Sm", "2d", 0, 0.5, 0.5], ["N", "4i", 0.2512, 0, 0.7493], ["N", "8j", 0.249, 0.3341, 0.7492]], "relaxed_in": "r²SCAN", "before_relaxation": {"source": "a calculated one from the Alexandria database", "space_group": "C2/m", "cell": {"a": 6.251, "b": 10.83, "c": 6.252, "beta": 109.45}, "sites": [["Pm", "2a", 0, 0, 0], ["Pm", "4g", 0, 0.3335, 0], ["Pm", "4h", 0, 0.1667, 0.5], ["Sm", "2d", 0, 0.5, 0.5], ["N", "4i", 0.2509, 0, 0.7495], ["N", "8j", 0.2493, 0.3338, 0.7495]]}}, "values": {"formation_energy_eV_per_atom": -1.683, "energy_above_hull_meV_per_atom": 0, "band_gap_eV": 0.16, "gap_is_direct": false, "least_direct_gap_eV": 0.3, "density_g_per_cm3": 8.03, "volume_Å3_per_atom": 16.52, "magnetic_order_without_4f_moments": "none", "dimensions_of_bonding": 3, "is_polar": false, "nearest_neighbours_Å": {"Pm–N": 2.54, "Sm–N": 2.54}, "neighbours": {"Pm1": "6 N (4 at 2.55 and 2 at 2.56 Å), 10 Pm at 3.60 Å and 2 Sm at 3.60 Å [PmN₆ octahedron]", "Pm2": "6 N (2 at 2.54, 2 at 2.55 and 2 at 2.56 Å), 10 Pm at 3.60 Å and 2 Sm at 3.60 Å [PmN₆ octahedron]", "Pm3": "6 N at 2.55 Å, 3 Sm at 3.60 Å and 9 Pm at 3.60 Å [PmN₆ octahedron]", "Sm": "6 N at 2.54 Å and 12 Pm at 3.60 Å [SmN₆ octahedron]", "N1": "1 Sm at 2.54 Å and 5 Pm (2 at 2.54, 2 at 2.55 and 1 at 2.56 Å)", "N2": "1 Sm at 2.54 Å and 5 Pm (4 at 2.55 and 1 at 2.56 Å)"}, "lowest_mixture_of_other_formulas": [{"formula": "PmN", "space_group": "Fm-3m", "share_of_atoms": 0.833, "formation_energy_eV_per_atom": -1.671, "structure_is_from": "the Materials Project"}, {"formula": "SmN", "space_group": "Fm-3m", "share_of_atoms": 0.167, "formation_energy_eV_per_atom": -1.745, "structure_is_from": "the Materials Project"}], "energy_above_that_mixture_meV_per_atom": 0}, "notes_on_the_results": {"notes": ["With a gap as narrow as this crystal's, r²SCAN can put the wrong valley lowest, as it does in Ge.", "Through their 6 N, Pm1 and Pm2 each share edges with 10 Pm and 2 Sm, and corners with 4 Pm (Pm–N–Pm 180°) and 2 Sm. Through its 6 N, Pm3 shares edges with 9 Pm and 3 Sm, and corners with 6 Pm (Pm–N–Pm 180°). Through its 6 N, Sm shares edges with 12 Pm, and corners with 6 Pm.", "No moments survive from a start with parallel spins.", "The band gap is indirect, from Γ to the zone-boundary point k = (0, 1, 0). The least direct gap lies at the zone-boundary point k = (0.5, 0.5, −0.5). Here k is in the reciprocal axes of the conventional cell.", "In r²SCAN, a gap as narrow as this crystal's is often half the real one, or less."]}, "run_times": {"relaxation_and_ground_state": ["The learned potential PET-OMat, first guess at the structure, which DFT may not use (12 atoms): 9 s on 4 vCPUs (AMD EPYC).", "Our DFT code, r²SCAN single point, 4 runs (12 atoms): from 7 s (4×4×4 k-mesh, light settings) to 27 s (60 k-points, spin-polarised) on 4 vCPUs (Intel Xeon), summing to 63 s.", "Our DFT code, r²SCAN relaxation (12 atoms, 96 k-points, 5 steps): 7 s on 16 vCPUs (Intel Xeon).", "Our DFT code, r²SCAN single point with band energies (12 atoms, 5×5×5 k-mesh, bands at 189 k-points): 12 s on 16 vCPUs (Intel Xeon).", "Our DFT code, r²SCAN single point with band energies, 2 runs (12 atoms, 5×5×5 k-mesh): 12 s (bands at 15 k-points) and 13 s (bands at 21 k-points) on 4 vCPUs (Intel Xeon).", "Together these used 12 vCPU-minutes."]}}